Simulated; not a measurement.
{"formula": "Ag6PdF12", "space_group": "R-3", "property": "Bader charges", "method": {"name": "r²SCAN, with Bader's analysis of the density", "program": "our DFT code", "known_error": "In our tests on over 100 crystals, our DFT code's and VASP's mean charges of an element differed by 0.01 e in the median, and by about 0.3 e at most, in perchlorates, where our DFT code's match a calculation with all the electrons."}, "notes": ["Sites are numbered by element in the order of the structure's list, and are given only where an element's atoms differ by 0.05 e or more.", "A Bader charge is not an oxidation state: in a salt it's usually smaller, and in an alloy it also counts how the atoms share the space.", "Our own script averages the atoms' charges, and gives any maximum of the density on a bond between two like atoms of a non-metal or metalloid to those atoms.", "Electrons between the atoms, as in an electride, count as an atom's unless the density has a maximum there.", "The remaining notes are on the crystal's structure and ground state.", "Without a U, r²SCAN can turn an insulating oxide or halide with moments into a metal.", "r²SCAN can give a metal moments that are too large, or that the real one lacks, and can choose the wrong order."], "values": {"mean_charges_e": {"Ag": 1.01, "Pd": 1.76, "F": -0.65}, "charges_of_unlike_sites_e": {"F1": -0.69, "F2": -0.62}, "mean_basin_volumes_Å3": {"Ag": 17.8, "Pd": 11.1, "F": 13.4}}, "structure": {"cell": {"a": 10.103, "c": 9.454}, "sites": [["Ag", "18f", 0.044, 0.2507, 0.6516], ["Pd", "3a", 0, 0, 0], ["F", "18f", 0.0194, 0.233, 0.4007], ["F", "18f", 0.0534, 0.1802, 0.8841]], "relaxed_in": "r²SCAN", "starting_structure": "a calculated one from the Alexandria database"}, "ground_state": {"method": "r²SCAN", "program": "our DFT code", "energy_above_hull_meV_per_atom": 3, "magnetic_order": "ferromagnetic"}, "notes_on_the_results": {"notes": ["The remaining notes are on the crystal's structure and ground state.", "The ground state's Fermi level lies about 0.3 eV below a gap of about 0.6 eV, with 2 holes between them for every 19 atoms."]}, "run_times": {"this_property": ["Our DFT code, r²SCAN single point with Bader charges (19 atoms, 432 k-points, spin-polarised): 54 s on 16 vCPUs (AMD EPYC)."]}}